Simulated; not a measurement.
{"formula": "Ca2PtAu3Ge4", "space_group": "P-4m2", "property": "electric field gradients and quadrupole couplings", "method": {"name": "r²SCAN", "program": "dft", "known_error": "These runs use's own PAW data, which differ from the ground state's."}, "notes": ["The gradients are for atoms at rest. Vzz is the tensor's principal value of largest size. A coupling is the size of eQVzz/h, for the isotope's tabulated quadrupole moment Q (Stone, IAEA, INDC(NDS)-0833, 2021). A site's number counts its element's sites in the structure's order.", "Spin–orbit coupling is left out, which can move the gradients at and beside Pt and Au. In our tests it moved some heavy elements' by next to nothing, and Bi's in Bi₂Se₃ by over half."], "caution": "Some of these results are doubtful; see the notes after them.", "values": {"sites": {"Ca": {"Vzz_1e21_V_per_m2": 0.49, "asymmetry": 0.71, "isotope": "43Ca", "quadrupole_coupling_size_MHz": 0.481, "highest_NQR_line_MHz": 0.098}, "Pt": {"Vzz_1e21_V_per_m2": null}, "Au1": {"Vzz_1e21_V_per_m2": 1.96, "asymmetry": 0.0, "Vzz_axis": "along c", "isotope": "197Au", "quadrupole_coupling_size_MHz": 25.9, "highest_NQR_line_MHz": 13.0}, "Au2": {"Vzz_1e21_V_per_m2": -5.59, "asymmetry": 0.15, "Vzz_axis": "along c (towards a neighbouring Ge)", "isotope": "197Au", "quadrupole_coupling_size_MHz": 73.9, "highest_NQR_line_MHz": 37.1}, "Ge1": {"Vzz_1e21_V_per_m2": -6.88, "asymmetry": 0.0, "isotope": "73Ge", "quadrupole_coupling_size_MHz": 32.6, "highest_NQR_line_MHz": 5.43}, "Ge2": {"Vzz_1e21_V_per_m2": -6.88, "asymmetry": 0.0, "isotope": "73Ge", "quadrupole_coupling_size_MHz": 32.6, "highest_NQR_line_MHz": 5.44}, "Ge3": {"Vzz_1e21_V_per_m2": -1.5, "asymmetry": 0.94, "isotope": "73Ge", "quadrupole_coupling_size_MHz": 7.12, "highest_NQR_line_MHz": 1.1}}}, "structure": {"cell": {"a": 4.376, "c": 10.544}, "sites": [["Ca", "2g", 0, 0.5, 0.2408], ["Pt", "1a", 0, 0, 0], ["Au", "1b", 0.5, 0.5, 0], ["Au", "2g", 0, 0.5, 0.6388], ["Ge", "1c", 0.5, 0.5, 0.5], ["Ge", "1d", 0, 0, 0.5], ["Ge", "2g", 0, 0.5, 0.8746]], "relaxed_in": "r²SCAN", "starting_structure": "a calculated one from the Alexandria database"}, "ground_state": {"method": "r²SCAN", "program": "dft", "energy_above_hull_meV_per_atom": 69, "magnetic_order": "none"}, "notes_on_the_results": {"notes": ["In 10²¹ V/m², Vzz comes out as +0.03 (asymmetry 0.00) at Pt. That isn't given as a value, since it changes much with the k-points.", "At Au1, a coarser mesh of k-points changes the gradient by 16%.", "By Löwdin's projections in the DFT code, Au1's d orbitals hold 9.58 electrons, and dxy + dx²−y² − (dxz + dyz)/2 − dz² is 0.00, with z along the axis of Vzz; Au2's d orbitals hold 9.55 electrons, and dxy + dx²−y² − (dxz + dyz)/2 − dz² is +0.01, with z along the axis of Vzz. These counts move charge from anions to cations, so they compare only between sites with like neighbours, and to about 0.03 electron. A positive imbalance makes Vzz more positive, but uneven p orbitals, which aren't counted, often outweigh it.", "The gradient at Au1 and Au2 is less sure than the known error says. Those of linear gold(I) were 11 to 38% too small, and those of square-planar gold(III) up to 1.9 mm/s off, most of all where the measured one is near zero.", "At Ca, Ge1, Ge2 and Ge3, a coarser mesh of k-points may change the gradient by up to a quarter, or by 0.04 × 10²¹ V/m² where it is small.", "Where the asymmetry is near 1, Vzz's sign and axis say little."]}, "run_times": {"this_property": ["r²SCAN single point with electric field gradients (10 atoms, 1,960 k-points): 2.1 min on 4 vCPUs (Intel Xeon).", "r²SCAN single point with electric field gradients on a coarser k-mesh as a check (10 atoms, 968 k-points): 37 s on 4 vCPUs (Intel Xeon).", "r²SCAN single point (10 atoms, 432 k-points): 37 s on 4 vCPUs (AMD EPYC).", "Together these used 13 vCPU-minutes."]}}